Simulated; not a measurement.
{"formula": "In4Se3", "space_group": "Pnnm", "property": "sound speeds, the Debye temperature, and rough estimates of the thermal conductivity", "method": {"name": "Christoffel's equation for sound, starting from the crystal as relaxed in r²SCAN", "program": "dft", "run_in": "r²SCAN", "by_quantity": ["Debye temperature, longitudinal speed of sound, transverse speed of sound: r²SCAN, from the elastic constants"], "in_general": "The elastic constants, from strained cells in the ground state's own method, give the speeds and the Debye temperature. Cahill's model gives the conductivity of a glass, and Slack's formula a rough one for the crystal, with no scattering calculated and the anharmonicity guessed from Poisson's ratio. In our test on 51 measured crystals, with r²SCAN's elastic constants, Slack's was typically off by a factor of 2.6, either way. The ground state's own program gives the stresses. Our own scripts fit the elastic constants to them, and apply the published formulas."}, "values": {"longitudinal_sound_speed_of_a_polycrystal_in_km/s": 2.93, "shear_sound_speed_of_a_polycrystal_in_km/s": 1.68, "Debye_mean_of_the_sound_speeds_in_km/s": 1.85, "highest_sound_speed_in_any_direction_in_km/s": 3.35, "lowest_sound_speed_in_any_direction_in_km/s": 1.24, "acoustic_impedance_of_a_polycrystal_in_MRayl": 16.9, "Debye_temperature_from_the_elastic_constants_in_K": 180, "least_lattice_thermal_conductivity_at_300_K_by_Cahill's_model_in_W/(m_K)": 0.37, "lattice_thermal_conductivity_at_300_K_by_Slack's_formula_in_W/(m_K)": 0.9}, "structure": {"cell": {"a": 12.475, "b": 15.627, "c": 4.109}, "sites": [["In", "4g", 0.0274, 0.1889, 0], ["In", "4g", 0.1084, 0.4261, 0], ["In", "4g", 0.1442, 0.0373, 0], ["In", "4g", 0.16, 0.7112, 0], ["Se", "4g", 0.3442, 0.4308, 0], ["Se", "4g", 0.3478, 0.0995, 0], ["Se", "4g", 0.3592, 0.7716, 0]], "relaxed_in": "r²SCAN", "starting_structure": "a calculated one from the Materials Project"}, "notes_on_the_results": {"notes": ["Sound, from the elastic constants by the DFT code's r²SCAN: in a polycrystal 2.93 km/s lengthwise and 1.68 in shear, from a bulk modulus of 28.0 GPa, a shear modulus of 16.3 GPa and a density of 5.77 g/cm³. Its acoustic impedance is 16.9 MRayl.", "The three waves' speeds in km/s are 3.20, 1.71 and 1.65 along a; 2.32, 1.99 and 1.71 along b; 3.31, 1.99 and 1.65 along c. Over all directions they range from 1.24 to 3.35.", "Debye temperature: 180 K, from a mean speed of 1.85 km/s, which is over the single crystal's directions and weights the slowest waves most.", "Cahill's model gives 0.37 W/(m K) at 300 K for the conductivity that its lattice would have as a glass, which is roughly the least that it could have.", "Slack's formula gives 0.87 W/(m K) at 300 K, for 28 atoms in the primitive cell and a Grüneisen parameter of 1.53, which is only guessed from Poisson's ratio, 0.26. No scattering of phonons was calculated."]}, "run_times": {"this_calculation": ["r²SCAN relaxation in a fixed cell for the elastic constants, 3 runs (28 atoms, 84 k-points): from 6 s (5 steps) to 7 s (7 steps) on one H100 GPU, summing to 20 s.", "r²SCAN relaxation in a fixed cell for the elastic constants, 3 runs (28 atoms, 84 k-points): from 87 s (6 steps) to 2.4 min (7 steps) on 16 vCPUs, summing to 6.2 min.", "r²SCAN relaxation in a fixed cell for the elastic constants (28 atoms, 84 k-points, 4 steps): 2.2 min on 4 vCPUs (AMD EPYC 9R45).", "r²SCAN single point for the elastic constants (28 atoms, 84 k-points): 75 s on 4 vCPUs (Intel Xeon 6975P-C).", "Together these used 1.9 vCPU-hours and 20 s of an H100."]}}